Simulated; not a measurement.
{"formula": "Y5Al2As", "space_group": "I4/mcm", "property": "relaxed structure and formation energy", "method": {"name": "r²SCAN", "program": "dft", "known_error": "On alloys and other crystals with few anions or none in our tests, it missed measured formation enthalpies by 0.05 eV per atom and volumes by 1.5% on average. Its competing phases and elements may have used any of our builds. Put on one zero, their energies agreed within 0.13 meV per atom in nine of ten, but about one magnetic run in fifty ended in another state."}, "notes": ["A learned potential took the relaxation's first steps, and DFT finished it. No distortion of lower symmetry was looked for, except any that an order of spins or orbitals brings, so the crystal may be unstable against one.", "The hull is built from a list of measured and predicted phases of these elements, in the same method. Most of those were relaxed by a learned potential and then loosely by DFT, which in a few left the potential's cell as it was.", "In our tests the cohesive energies of 22 transition metals missed by 0.4 eV per atom on average, and a compound carries its elements' errors in proportion.", "The states at the Fermi level are averaged over about 0.1 eV.", "A label such as Y1 counts that element's sites, in the structure's order.", "The formation energy is relative to hcp Y (ferromagnetic in r²SCAN, unlike the real metal; the moments lower that metal by about 40 meV per Y atom), fcc Al and black As (not its usual form).", "Our list of phases has no other structure of this formula, so none was compared."], "structure": {"cell": {"a": 8.092, "c": 12.505}, "sites": [["Y", "4c", 0, 0, 0], ["Y", "16l", 0.1621, 0.6621, 0.149], ["Al", "8h", 0.3678, 0.8678, 0], ["As", "4a", 0, 0, 0.25]], "relaxed_in": "r²SCAN", "before_relaxation": {"source": "a guess, made by putting other elements into a known structure and scaling its cell", "space_group": "I4/mcm", "cell": {"a": 7.843, "c": 13.242}, "sites": [["Y", "4c", 0, 0, 0], ["Y", "16l", 0.1623, 0.6623, 0.1465], ["Al", "8h", 0.3712, 0.8712, 0], ["As", "4a", 0, 0, 0.25]]}}, "values": {"formation_energy_eV_per_atom": -0.616, "energy_above_hull_meV_per_atom": 90, "cohesive_energy_eV_per_atom": 4.45, "band_gap_eV": 0.0, "states_at_fermi_level_per_eV_per_atom": 0.77, "unenhanced_sommerfeld_coefficient_mJ_per_K2_per_mol_of_atoms": 1.81, "density_g_per_cm3": 4.65, "volume_Å3_per_atom": 25.59, "magnetic_order": "none", "dimensions_of_bonding": 3, "is_polar": false, "nearest_neighbours_Å": {"Y–Al": 3.0, "Y–As": 3.13}, "neighbours": {"Y1": "2 As at 3.13 Å, 4 Al at 3.16 Å and 8 Y at 3.56 Å", "Y2": "3 Al (1 at 3.00 and 2 at 3.03 Å), 7 Y at 3.23 to 3.73 Å and 2 As at 3.29 Å", "Al": "8 Y (2 at 3.00, 4 at 3.03 and 2 at 3.16 Å) and 1 Al at 3.02 Å", "As": "10 Y (2 at 3.13 and 8 at 3.29 Å)"}, "lowest_mixture_of_other_formulas": [{"formula": "Y2Al", "space_group": "Pnma", "share_of_atoms": 0.75, "formation_energy_eV_per_atom": -0.336, "structure_is_from": "the Materials Project"}, {"formula": "YAs", "space_group": "Fm-3m", "share_of_atoms": 0.25, "formation_energy_eV_per_atom": -1.816, "structure_is_from": "the Materials Project"}], "energy_above_that_mixture_meV_per_atom": 90}, "notes_on_the_results": {"notes": ["Weak moments appear on a coarse mesh of k-points, but the finest leaves only a net 0.33 μB in its cell of 16 atoms, which counts as a trace."]}, "run_times": {"relaxation_and_ground_state": ["The learned potential PET-MAD, first guess at the structure, which DFT may not use (16 atoms): 16 s on 4 vCPUs (AMD EPYC).", "r²SCAN single point, 5 runs (16 atoms): from 8 s (75 k-points, light settings) to 22 s (3×3×3 k-mesh, spin-polarised) on 4 vCPUs (AMD EPYC), summing to 79 s.", "r²SCAN single point, 2 runs (16 atoms, 6×6×6 k-mesh, spin-polarised): 26 to 35 s each on 16 vCPUs (AMD EPYC).", "r²SCAN relaxation, 3 runs (16 atoms, 5×5×5 k-mesh, spin-polarised): from 19 s (2 steps) to 53 s (8 steps) on 16 vCPUs (AMD EPYC), summing to 1.9 min.", "r²SCAN single point with band energies (16 atoms, 5×5×5 k-mesh, bands at 59 k-points): 11 s on 16 vCPUs (AMD EPYC).", "Together these used 56 vCPU-minutes."]}}